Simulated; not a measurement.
{"formula": "MgAu5Te", "space_group": "P4/mmm", "property": "electric field gradients and quadrupole couplings", "method": {"name": "r²SCAN", "program": "dft", "known_error": "These runs use's own PAW data, which differ from the ground state's."}, "notes": ["The gradients are for atoms at rest. Vzz is the tensor's principal value of largest size. A coupling is the size of eQVzz/h, for the isotope's tabulated quadrupole moment Q (Stone, IAEA, INDC(NDS)-0833, 2021). A site's number counts its element's sites in the structure's order.", "Spin–orbit coupling is left out, which can move the gradients at and beside Au and Te. In our tests it moved some heavy elements' by next to nothing, and Bi's in Bi₂Se₃ by over half."], "caution": "Some of these results are doubtful; see the notes after them.", "values": {"sites": {"Mg": {"Vzz_1e21_V_per_m2": -0.29, "asymmetry": 0.0, "isotope": "25Mg", "quadrupole_coupling_size_MHz": 1.39, "highest_NQR_line_MHz": 0.417}, "Au1": {"Vzz_1e21_V_per_m2": -11.5, "asymmetry": 0.0, "Vzz_axis": "along c", "isotope": "197Au", "quadrupole_coupling_size_MHz": 152, "highest_NQR_line_MHz": 76.0}, "Au2": {"Vzz_1e21_V_per_m2": -7.28, "asymmetry": 0.5, "Vzz_axis": "at right angles to c", "isotope": "197Au", "quadrupole_coupling_size_MHz": 96.2, "highest_NQR_line_MHz": 50.1}, "Te": {"Vzz_1e21_V_per_m2": 39.9, "asymmetry": 0.0}}}, "structure": {"cell": {"a": 4.088, "c": 8.377}, "sites": [["Mg", "1a", 0, 0, 0], ["Au", "1c", 0.5, 0.5, 0], ["Au", "4i", 0, 0.5, 0.243], ["Te", "1d", 0.5, 0.5, 0.5]], "relaxed_in": "r²SCAN", "starting_structure": "a calculated one from the Alexandria database"}, "ground_state": {"method": "r²SCAN", "program": "dft", "energy_above_hull_meV_per_atom": 130, "magnetic_order": "none"}, "notes_on_the_results": {"notes": ["By Löwdin's projections in the DFT code, Au1's d orbitals hold 9.78 electrons, and dxy + dx²−y² − (dxz + dyz)/2 − dz² is +0.02, with z along the axis of Vzz; Au2's d orbitals hold 9.76 electrons, and dxy + dx²−y² − (dxz + dyz)/2 − dz² is +0.03, with z along the axis of Vzz. These counts move charge from anions to cations, so they compare only between sites with like neighbours, and to about 0.03 electron. A positive imbalance makes Vzz more positive, but uneven p orbitals, which aren't counted, often outweigh it.", "The gradient at Au1 and Au2 is less sure than the known error says. Those of linear gold(I) were 11 to 38% too small, and those of square-planar gold(III) up to 1.9 mm/s off, most of all where the measured one is near zero.", "At Mg and Te, a coarser mesh of k-points may change the gradient by up to a quarter, or by 0.04 × 10²¹ V/m² where it is small."]}, "run_times": {"this_property": ["r²SCAN single point with electric field gradients (7 atoms, 2,744 k-points): 96 s on 4 vCPUs (Intel Xeon).", "r²SCAN single point with electric field gradients on a coarser k-mesh as a check (7 atoms, 1,280 k-points): 58 s on 4 vCPUs (Intel Xeon).", "r²SCAN single point (7 atoms, 576 k-points): 17 s on 4 vCPUs (AMD EPYC).", "Together these used 11 vCPU-minutes."]}}